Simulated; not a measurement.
{"material": "amorphous Dy₀.₇Hf₀.₃O₁.₆₅ on 4H-SiC", "family": "amorphous insulators on GaN and silicon carbide", "design": {"channel": "4H-SiC", "host": "Dy", "guest": "Hf", "share": 0.3, "nitrogen": 0}, "what": "one cell of amorphous Dy₀.₇Hf₀.₃O₁.₆₅", "formula": "Dy26Hf11O61", "method": "Quenched from the melt with the learned potential PET-MAD, which also gave the vibrations, and relaxed with its cell in r²SCAN (our DFT code). The gap with vibrations is from one snapshot, so its difference from the gap at rest is noisy. A gap is at Γ. It passes over one filled level for every 20 anions, and up to as many empty ones that are spread over fewer than ten atoms. The optical permittivity is from r²SCAN in VASP.", "check_against_measurements": {"summary": "Barriers for holes were compared with 18 photoemission values from three groups, mostly of simple oxides on GaN. A change of insulator within one group's values was 0.63 eV off, against 1.03 eV for predicting no change, but among the metal oxides alone it was hardly better than predicting no change. Barriers for electrons failed the same check (1.6 eV off, no better than no change), and oxynitrides, the interface's own dipole and the other properties are unchecked.", "properties": {"barrier for holes": {"bar": "missed, with an error in a change of 0.63 eV, where 0.5 was allowed and predicting no change gives 1.03", "least_change_taken_as_resolved": "0.65 eV"}}, "failed": {"barrier for electrons": "an error in a change of 1.63 eV, against a bar of 0.50 and 1.60 for predicting no change"}}, "known_limit": "Against 12 measured cases on GaN and SiC, ten of this method's conduction edges were within about 0.8 eV, as often high as low. MgO's was about 3 eV too low, and that of an oxide of Al and Ti 1.5 eV too high. So a change in the barrier for electrons between insulators was no better than predicting none. Where our DFT code holds a lanthanide's 4f shell in the core, it uses pslibrary's PAW files with an added f projector. That projector was set by agreement with VASP, so a repeat in VASP isn't wholly independent.", "caveats": ["The learned potential treated Dy as Y. DFT has Dy with its 4f shell in the core, so the edges leave out any 4f levels.", "By our own rule, a cell is partly crystallised if its cations' strongest Bragg peak is over half a perfect crystal's. Glassy ones have 0.15 to 0.4 of it, and some lie between.", "The hybrid's gaps of these glasses can miss those of real films by about 2 eV either way. Silica's is 9.9 eV against a measured 8.9 (Afanas'ev and Stesmans, 2000), and MgO's barriers on GaN are 2.3 eV for holes and 0.1 for electrons, against a measured 1.2 and 2.8 (Supardan and colleagues, 2019)."], "quench_ps": 14.4, "partly_crystallised": false, "density_g_cm3": 8.403, "optical_permittivity_zz": 3.821, "gap_ev": {"r2scan": 4.393, "hse06": 5.388, "dielectric_dependent_pbe0": 6.235, "dielectric_dependent_pbe0_with_vibrations": 6.035}, "cations": {"Dy": {"anions_around": 6.462, "median_bond_angstrom": 2.279}, "Hf": {"anions_around": 6.091, "median_bond_angstrom": 2.107}}, "largest_force_left_ev_angstrom": 0.033, "structure_from_learned_potential": {"lattice_angstrom": [[11.292, 0.0, 0.0], [0.0, 11.292, 0.0], [0.0, 0.0, 11.292]], "sites_fractional": [["O", 0.0513, 0.0655, 0.0734], ["Dy", 0.2284, 0.4494, 0.3684], ["Dy", 0.2742, 0.2935, 0.07], ["Dy", 0.9848, 0.5063, 0.2104], ["O", 0.8643, 0.6449, 0.5635], ["O", 0.2053, 0.2956, 0.2503], ["Hf", 0.4187, 0.7838, 0.8632], ["Dy", 0.9126, 0.9216, 0.1391], ["Dy", 0.3618, 0.1248, 0.5436], ["Hf", 0.5943, 0.8507, 0.6252], ["O", 0.7562, 0.5116, 0.8028], ["O", 0.2442, 0.7633, 0.7882], ["Dy", 0.1607, 0.1013, 0.2866], ["Dy", 0.4258, 0.3778, 0.633], ["O", 0.7632, 0.8273, 0.2542], ["O", 0.9419, 0.6467, 0.3323], ["O", 0.5432, 0.8526, 0.0111], ["O", 0.8386, 0.0646, 0.2459], ["Dy", 0.4279, 0.8856, 0.3656], ["O", 0.2984, 0.2481, 0.8806], ["Dy", 0.5723, 0.2752, 0.8955], ["Dy", 0.1041, 0.7568, 0.38], ["O", 0.0437, 0.1473, 0.4253], ["O", 0.6451, 0.2927, 0.2538], ["O", 0.1648, 0.5997, 0.2382], ["Hf", 0.9785, 0.5163, 0.5386], ["O", 0.7005, 0.7405, 0.7359], ["O", 0.1577, 0.0119, 0.8825], ["O", 0.4789, 0.1767, 0.7215], ["Dy", 0.1668, 0.346, 0.7726], ["O", 0.769, 0.8678, 0.5076], ["O", 0.0879, 0.9114, 0.2489], ["Hf", 0.6457, 0.7669, 0.1328], ["O", 0.7621, 0.1721, 0.4609], ["O", 0.7198, 0.2294, 0.7723], ["O", 0.9989, 0.2454, 0.8353], ["Dy", 0.6771, 0.9618, 0.8978], ["O", 0.4485, 0.3739, 0.0401], ["O", 0.26, 0.2781, 0.6081], ["O", 0.1328, 0.5929, 0.4986], ["Hf", 0.4487, 0.9906, 0.0975], ["Dy", 0.2751, 0.6491, 0.6162], ["O", 0.3939, 0.5165, 0.2514], ["O", 0.3136, 0.6703, 0.0115], ["O", 0.5015, 0.7205, 0.2318], ["Dy", 0.1099, 0.6449, 0.9339], ["O", 0.8299, 0.066, 0.9816], ["O", 0.5012, 0.9164, 0.7797], ["Dy", 0.3563, 0.0747, 0.8322], ["O", 0.6991, 0.3434, 0.0191], ["O", 0.0862, 0.8233, 0.5773], ["Hf", 0.9884, 0.0842, 0.8968], ["O", 0.0313, 0.4099, 0.3996], ["O", 0.517, 0.4309, 0.7951], ["O", 0.9738, 0.9725, 0.7562], ["O", 0.1907, 0.4478, 0.9649], ["O", 0.5173, 0.2586, 0.5057], ["O", 0.7139, 0.9702, 0.7085], ["Dy", 0.7784, 0.2147, 0.1345], ["O", 0.3399, 0.9201, 0.9591], ["O", 0.5886, 0.5023, 0.5735], ["O", 0.3091, 0.7314, 0.3904], ["O", 0.97, 0.7153, 0.8151], ["O", 0.5699, 0.7678, 0.4615], ["Dy", 0.6463, 0.1351, 0.6258], ["Dy", 0.8211, 0.6479, 0.9285], ["Dy", 0.8782, 0.8157, 0.6674], ["Hf", 0.1417, 0.9024, 0.7253], ["O", 0.9606, 0.5704, 0.0322], ["Dy", 0.713, 0.9958, 0.3682], ["Hf", 0.3257, 0.6751, 0.1905], ["O", 0.9002, 0.3222, 0.2353], ["Dy", 0.7669, 0.6955, 0.4047], ["O", 0.8499, 0.3726, 0.5396], ["Dy", 0.6639, 0.357, 0.4343], ["O", 0.5553, 0.9742, 0.2384], ["Dy", 0.5943, 0.448, 0.1532], ["O", 0.2706, 0.0028, 0.6682], ["O", 0.4643, 0.7143, 0.6732], ["Dy", 0.4916, 0.6004, 0.41], ["O", 0.519, 0.6406, 0.8868], ["O", 0.2864, 0.5042, 0.7409], ["O", 0.3554, 0.5045, 0.5037], ["O", 0.3075, 0.0354, 0.3869], ["O", 0.6603, 0.5325, 0.3378], ["O", 0.6931, 0.609, 0.0859], ["Hf", 0.6077, 0.5802, 0.7342], ["O", 0.7774, 0.8276, 0.0093], ["O", 0.3226, 0.8657, 0.1785], ["O", 0.5352, 0.0928, 0.9759], ["Dy", 0.8556, 0.3578, 0.75], ["Hf", 0.1839, 0.9374, 0.06], ["Dy", 0.3764, 0.5038, 0.9153], ["O", 0.0208, 0.4559, 0.6963], ["O", 0.0723, 0.8116, 0.029], ["O", 0.2999, 0.095, 0.1131], ["O", 0.5337, 0.9936, 0.5213], ["Hf", 0.9214, 0.2578, 0.4025]]}, "structure_after_r2scan": {"lattice_angstrom": [[11.262, -0.241, 0.135], [-0.241, 11.261, -0.079], [0.135, -0.079, 11.171]], "sites_fractional": [["O", 0.0331, 0.0343, 0.0785], ["Dy", 0.2155, 0.452, 0.3655], ["Dy", 0.283, 0.2944, 0.0806], ["Dy", 0.9748, 0.5193, 0.1929], ["O", 0.8801, 0.6539, 0.5467], ["O", 0.2048, 0.2881, 0.26], ["Hf", 0.4201, 0.7801, 0.8622], ["Dy", 0.9165, 0.8901, 0.1699], ["Dy", 0.3698, 0.115, 0.5552], ["Hf", 0.5945, 0.8565, 0.6223], ["O", 0.766, 0.5313, 0.7979], ["O", 0.2459, 0.7547, 0.7866], ["Dy", 0.1623, 0.0968, 0.3028], ["Dy", 0.4245, 0.3795, 0.6309], ["O", 0.7404, 0.8265, 0.2556], ["O", 0.9315, 0.6875, 0.2875], ["O", 0.5427, 0.8554, 0.0092], ["O", 0.8381, 0.0555, 0.241], ["Dy", 0.4227, 0.882, 0.3673], ["O", 0.309, 0.2504, 0.8865], ["Dy", 0.5715, 0.2734, 0.8892], ["Dy", 0.098, 0.7509, 0.3894], ["O", 0.0347, 0.1605, 0.4286], ["O", 0.6399, 0.2914, 0.2425], ["O", 0.1533, 0.5965, 0.2376], ["Hf", 0.9658, 0.5057, 0.5609], ["O", 0.7083, 0.7534, 0.7337], ["O", 0.1546, 0.9999, 0.8912], ["O", 0.4905, 0.1714, 0.7286], ["Dy", 0.1674, 0.3366, 0.7826], ["O", 0.7653, 0.8684, 0.4998], ["O", 0.0949, 0.907, 0.2587], ["Hf", 0.6431, 0.7637, 0.1213], ["O", 0.7555, 0.1774, 0.4455], ["O", 0.7294, 0.2593, 0.7703], ["O", 0.0126, 0.2441, 0.8752], ["Dy", 0.6775, 0.9655, 0.8929], ["O", 0.4627, 0.3741, 0.0391], ["O", 0.2644, 0.2636, 0.6247], ["O", 0.1234, 0.5896, 0.5126], ["Hf", 0.4452, 0.9898, 0.0987], ["Dy", 0.2784, 0.644, 0.6149], ["O", 0.3766, 0.513, 0.2438], ["O", 0.3163, 0.6662, 0.0047], ["O", 0.4973, 0.7131, 0.222], ["Dy", 0.1249, 0.6298, 0.9184], ["O", 0.8142, 0.0914, 0.9645], ["O", 0.5048, 0.9182, 0.7805], ["Dy", 0.3541, 0.07, 0.8386], ["O", 0.722, 0.3465, 0.0071], ["O", 0.0787, 0.8374, 0.5723], ["Hf", 0.9842, 0.077, 0.9089], ["O", 0.0176, 0.4279, 0.3924], ["O", 0.5227, 0.4327, 0.7907], ["O", 0.972, 0.9774, 0.7582], ["O", 0.1975, 0.4423, 0.9788], ["O", 0.5173, 0.2586, 0.5109], ["O", 0.7178, 0.9843, 0.6995], ["Dy", 0.7733, 0.2025, 0.1326], ["O", 0.3379, 0.9136, 0.9616], ["O", 0.589, 0.5133, 0.5643], ["O", 0.3046, 0.7212, 0.3933], ["O", 0.9967, 0.7381, 0.8016], ["O", 0.5629, 0.7678, 0.457], ["Dy", 0.6619, 0.1522, 0.6274], ["Dy", 0.8394, 0.6726, 0.9138], ["Dy", 0.8803, 0.835, 0.649], ["Hf", 0.1324, 0.8885, 0.737], ["O", 0.9547, 0.5438, 0.9948], ["Dy", 0.7018, 0.9962, 0.3669], ["Hf", 0.3176, 0.6711, 0.186], ["O", 0.8998, 0.3257, 0.2174], ["Dy", 0.7639, 0.6934, 0.3984], ["O", 0.8351, 0.3832, 0.5145], ["Dy", 0.6598, 0.3603, 0.4263], ["O", 0.5474, 0.9807, 0.2406], ["Dy", 0.6124, 0.4485, 0.1409], ["O", 0.2746, 0.9883, 0.6782], ["O", 0.4684, 0.7129, 0.677], ["Dy", 0.4867, 0.5971, 0.3989], ["O", 0.5265, 0.6434, 0.8884], ["O", 0.2837, 0.5038, 0.7486], ["O", 0.3502, 0.4972, 0.5016], ["O", 0.3056, 0.0289, 0.3976], ["O", 0.6576, 0.5335, 0.3242], ["O", 0.7111, 0.6139, 0.0754], ["Hf", 0.6157, 0.5847, 0.7314], ["O", 0.7851, 0.8405, 0.009], ["O", 0.3222, 0.8592, 0.1828], ["O", 0.536, 0.0946, 0.9783], ["Dy", 0.8611, 0.3733, 0.8554], ["Hf", 0.1784, 0.9257, 0.0665], ["Dy", 0.3846, 0.4986, 0.9174], ["O", 0.0102, 0.4445, 0.7202], ["O", 0.0809, 0.7799, 0.0408], ["O", 0.2935, 0.0896, 0.1167], ["O", 0.537, 0.9949, 0.5204], ["Hf", 0.9167, 0.2666, 0.3889]]}, "run_times": ["r²SCAN and HSE06 on the channel's crystal in our DFT code (8 atoms): 8 s on 16 vCPUs (Intel Xeon).", "melt, quench and vibrations of the glass with PET-MAD, 6 runs (98 atoms): 1,525 to 2,389 s each on 4 vCPUs (AMD EPYC).", "r²SCAN relaxation of the glass in our DFT code, 6 runs (98 atoms): 122 to 829 s each on 16 vCPUs (AMD EPYC).", "levels of the glass in our DFT code, once with HSE06 and twice with dielectric-dependent PBE0, 6 runs (98 atoms): 315 to 816 s each on 16 vCPUs (AMD EPYC, Intel Xeon).", "melt and quench of the insulator on the channel with PET-MAD, 10 runs (270 atoms): 960 to 3,672 s each on 16 vCPUs (AMD EPYC).", "r²SCAN relaxation of the stack in our DFT code, 10 runs (366 atoms): 210 to 663 s each on 16 vCPUs (AMD EPYC, Intel Xeon)."]}